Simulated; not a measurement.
{"formula": "SiC", "space_group": "R3m", "property": "point defect", "of": {"defect": "interstitial Li"}, "method": {"name": "r²SCAN supercell at one k-point, searched from several starting structures in PBEsol, corrected for its size, and set against HSE06's band edges", "program": "VASP 6.6.1, with our DFT code for the band edges and the permittivity, and pydefect 0.10.1 for the correction", "known_error": "This sort of defect wasn't checked systematically, but donors' levels deeper than 0.1 eV were 0.4 eV from measured ones on average, and anion vacancies' 0.6 eV; formation energies were 0.5 eV off for Schottky and Frenkel pairs, nearly all in halides, and a like calculation of neutral oxygen vacancies was 0.8 eV off."}, "notes": ["Charges from +1 to −1 were calculated, in a supercell of 126 atoms whose images lie 9.2 Å apart. There, at one mean-value k-point, away from Γ, VASP relaxed eight defect structures with PBEsol, and then, with r²SCAN, the best at each charge that the defect held. A relaxation stops, often at its first step in the second functional, once it is predicted to gain under 4 meV more in the first or 8 meV in the second, and that gain is counted. One that runs out of steps may have up to 50 meV left. The size correction (after Kumagai and Oba) uses a static permittivity of 9.8 to 10.2 by axis.", "Only its likeliest places were calculated, so a lower one may have been missed. Only the nearest neighbours are listed, so longer bonds may be left out. HSE06 often makes so wide a gap too narrow, by a few tenths of an eV or, in the widest, by over 2 eV, so levels may lie further from one edge or both than is given, and one just inside the true gap may be missed. The edges' error also passes into the formation energies of charged states, and of those with a shallow or localised carrier.", "The remaining notes are on the crystal's structure and ground state.", "The gap in r²SCAN is typically 20 to 30% too narrow, by our tests."], "values": {"host_band_gap_eV": 2.74, "stable_charges": [1, 0], "transition_levels": [{"charges": "+1/0", "above_valence_band_eV": 2.67, "below_conduction_band_eV": 0.07, "kind": "shallow donor"}], "formation_energy_with_fermi_level_at_valence_band_top_eV": {"+1": -0.12, "0": 2.54}, "formation_energy_with_fermi_level_in_mid_gap_eV": 1.25, "growth_for_these_energies": {"favours_the_defect": "most", "chemical_potentials_from_elements_at_0_K_eV": {"Li": -0.17}, "in_equilibrium_with": ["solid Li₄C₃ from OQMD", "solid Li₁₃Si₄ from the Materials Project"]}}, "structure": {"cell": {"a": 3.079, "c": 52.864}, "sites": [["Si", "3a", 0, 0, 0], ["Si", "3a", 0, 0, 0.0953], ["Si", "3a", 0, 0, 0.2381], ["Si", "3a", 0, 0, 0.381], ["Si", "3a", 0, 0, 0.5238], ["Si", "3a", 0, 0, 0.6191], ["Si", "3a", 0, 0, 0.8095], ["C", "3a", 0, 0, 0.0357], ["C", "3a", 0, 0, 0.131], ["C", "3a", 0, 0, 0.2739], ["C", "3a", 0, 0, 0.4168], ["C", "3a", 0, 0, 0.5595], ["C", "3a", 0, 0, 0.6548], ["C", "3a", 0, 0, 0.8453]], "relaxed_in": "r²SCAN", "starting_structure": "a calculated one from the Materials Project"}, "ground_state": {"method": "r²SCAN", "program": "our DFT code", "energy_above_hull_meV_per_atom": 0, "magnetic_order": "none"}, "notes_on_the_results": {"notes": ["Aligned by the mean electrostatic potential, HSE06's valence-band top lies 0.49 eV below r²SCAN's, and its conduction-band bottom 0.02 eV above r²SCAN's, whose gap is 2.22 eV with the supercell's settings. Unless it is said below, a deep level stays put while those edges move, so its depth changes by that edge's shift.", "The level (+1/0) is shallow: no deeper state of its electron was found by a search that began in PBEsol, and a hydrogen-like model with a calculated band mass of 0.5 free-electron masses binds it by roughly 0.069 eV.", "At a charge of +1, it has 4 C at 1.89 Å and 6 Si at 2.26 Å.", "From its element at 0 K, whatever else that would form, it costs 0.17 eV less.", "With the Fermi level less than 0.12 eV above the valence-band top its energy is below zero, so it would form until it had pushed the Fermi level back."]}, "run_times": {"this_property": ["Our DFT code, r²SCAN single point (14 atoms, 64 k-points): 6 s on 4 vCPUs (AMD EPYC).", "Our DFT code, HSE06 single point with band energies (14 atoms, 64 k-points, bands at 1 k-point): 23 s on 16 vCPUs (AMD EPYC).", "Our DFT code, r²SCAN single point with band energies (14 atoms, 169 k-points, bands at 4 k-points): 10 s on 4 vCPUs (AMD EPYC).", "Our DFT code, r²SCAN DFPT Γ-point phonons, permittivity and Born charges with their ground state (14 atoms, 64 k-points, further k-points of its own for the field's response): 23 s on 16 vCPUs (AMD EPYC).", "pydefect, finite-size charge corrections, 8 runs: 3 to 4 s each on 4 vCPUs (AMD EPYC), summing to 26 s.", "Its runs, timed or not, include those on the perfect crystal, and any on an element, but not those behind its hull of competing phases."]}}